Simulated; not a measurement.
{"formula": "Bi3GaSe6", "space_group": "Cmc2_1", "property": "spin–orbit splittings at the band edges", "method": {"name": "r²SCAN with spin–orbit coupling", "program": "dft", "known_error": "In our tests on 11 semiconductors with no atom heavier than tellurium, r²SCAN's split-off energies were typically 5% under the measured ones (in Carrier and Wei, arXiv:cond-mat/0403409), while its gaps are usually too narrow, and its spin splittings have had only one test against measurement (Sakano et al., arXiv:1205.3005)."}, "notes": ["The bands, and so the gap, were made self-consistent with spin–orbit coupling, with no atom moved.", "The ground state's gap with the coupling is from another run, whose band edges were sought in another way.", "Coordinates of k are in the reciprocal axes of the conventional cell.", "The remaining notes are on the crystal's structure and ground state.", "Without spin–orbit coupling, the gap in r²SCAN+rVV10 of a compound of Pb, Bi or Po can be far wider than the real one, as it is in PbTe and Bi₂Te₃.", "With spin–orbit coupling a gap in r²SCAN+rVV10 is usually too narrow, so it needn't be nearer the real one than the gap without."], "caution": "The crystal's structure or ground state is in some doubt; see the notes after the results.", "structure": {"cell": {"a": 11.461, "b": 14.16, "c": 6.835}, "sites": [["Bi", "4a", 0, 0.0991, 0], ["Bi", "8b", 0.1847, 0.3983, 0.0985], ["Ga", "4a", 0, 0.3018, 0.6355], ["Se", "4a", 0, 0.279, 0.2915], ["Se", "4a", 0, 0.457, 0.7812], ["Se", "8b", 0.1624, 0.0324, 0.3011], ["Se", "8b", 0.1654, 0.2338, 0.8074]], "relaxed_in": "r²SCAN+rVV10", "starting_structure": "a calculated one from the Alexandria database"}, "values": {"r²SCAN_gap_without_the_coupling_eV": 1.15, "r²SCAN_gap_with_the_coupling_eV": 0.83, "valence_top_at": "zone-boundary point k = (0, 1, 0)", "conduction_bottom_at": "near k = (0.56, 0, 0.2)", "valence_spin_splitting_meV": 0, "valence_spin_splitting_coefficient_α_eV_Å": 0.1, "conduction_spin_splitting_meV": 610}, "ground_state": {"method": "r²SCAN+rVV10", "program": "dft", "energy_above_hull_meV_per_atom": 62, "magnetic_order": "none"}, "notes_on_the_results": {"notes": ["Without the coupling, neither edge is a threefold level that lies clear of the other bands, so no split-off energy is given.", "Spins at the valence edge: the band's two branches lie within 1 meV of each other. Near the zone-boundary point k = (0, 1, 0) they part by 2αk, with a linear coefficient α of 0.10 eV Å along [1 0 0], under 0.05 along [0 1 0], and next to nothing at right angles to both. The spins keep mostly to one axis, along [0 1 0]. Their component along it makes up 91% of their squared length, with each direction of k weighted by its splitting squared. Rashba's pattern makes up 79% of the spins' squared length, with the same weights.", "Spins at the conduction edge: the next level's spin isn't opposed to the edge's. The edge and the nearest level with an opposed spin lie 615 meV apart, with their spins along [0 1 0]. The edge is a valley away from the k-points at which time reversal makes them meet, so it has no linear coefficient.", "The remaining notes are on the crystal's structure and ground state.", "The ground state's band edges weren't searched for again with spin–orbit coupling, so its gap with that may be too wide."]}, "run_times": {"this_property": ["r²SCAN single point, 2 runs (20 atoms): 16 s (16 k-points) and 36 s (80 k-points) on 4 vCPUs.", "r²SCAN single point with band energies, 3 runs (20 atoms, 16 k-points): from 33 s (bands at 47 k-points) to 40 s (bands at 35 k-points) on 16 vCPUs (Intel Xeon), summing to 1.9 min.", "r²SCAN+SOC single point with band energies (20 atoms, 16 k-points, with a search for the band edges over many further k-points): 4.2 min on 16 vCPUs (Intel Xeon).", "Together these used 1.7 vCPU-hours."]}}